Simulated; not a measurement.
{"formula": "SrSc2Te4", "space_group": "Cmcm", "property": "refractive index and optical absorption", "method": {"name": "r²SCAN+rVV10 by independent particles, moved to HSE06's gap, without excitons, local fields, phonons or spin–orbit coupling", "program": "dft", "known_error": "In our tests on 54 crystals with direct gaps over 1.2 eV, it missed the refractive index measured below the gap by 3% on average, while Abbe numbers were about a quarter too high, and absorption near the edge was often only half the measured."}, "notes": ["If p, d or f levels of Te form a band edge, spin–orbit coupling mixes them, which can brighten a weak or forbidden transition, though not one that parity forbids, and can shrink the spread between polarisations.", "The remaining notes are on the crystal's structure and ground state.", "With spin–orbit coupling a gap in r²SCAN+rVV10 is usually too narrow, so it needn't be nearer the real one than the gap without."], "caution": "Some of these results are doubtful; see the notes after them.", "structure": {"cell": {"a": 4.253, "b": 13.859, "c": 14.584}, "sites": [["Sr", "4c", 0, 0.1129, 0.25], ["Sc", "8f", 0, 0.366, 0.067], ["Te", "4a", 0, 0, 0], ["Te", "4c", 0, 0.4365, 0.25], ["Te", "8f", 0, 0.2699, 0.6117]], "relaxed_in": "r²SCAN+rVV10", "starting_structure": "a calculated one from the Alexandria database"}, "values": {"refractive_index_at_long_wavelengths": 3.04, "electronic_permittivity": 9.23, "refractive_index_at_589_nm": 3.76, "refractive_index_at_589_nm_by_polarisation": {"along a": 3.8, "along b": 3.67, "along c": 3.82}, "birefringence_at_long_wavelengths": 0.074, "birefringence_at_589_nm": 0.155, "abbe_number": null, "onset_of_direct_absorption_at_1_per_μm_eV": 1.42, "onset_above_band_gap_eV": 0.7, "onset_of_direct_absorption_at_10_per_μm_eV": 2.22, "direct_absorption_at_589_nm_per_μm": 6.3, "efficiency_of_an_ideal_solar_cell_0.5_μm_thick_by_direct_absorption_percent": 12.6}, "ground_state": {"method": "r²SCAN+rVV10", "program": "dft", "energy_above_hull_meV_per_atom": 33, "magnetic_order": "none"}, "notes_on_the_results": {"notes": ["Every transition is moved up by 0.49 eV, which makes the least direct gap 1.30 eV, as in HSE06. The band gap in HSE06 is 0.72 eV, and without phonons nothing is absorbed between the two.", "The transition across r²SCAN+rVV10's least direct gap, at Γ, is weak: its Kane energy 2|p|²/m is 0.03 eV, as a mean over polarisations (0.00 along a, 0.00 along b and 0.09 along c). The first transition at that point whose mean Kane energy is 1 eV or more lies 0.88 eV higher.", "Some polarisation reaches 1 per μm at 1.41 eV, and at 1.89 eV all of them do, a spread of 0.49 eV. By axis, it is first reached at 1.41 eV along a, 1.45 eV along b and 1.89 eV along c.", "Up to 8 eV, the mean ε₂, smoothed by 0.1 eV, has peaks of 13 at 3.1 eV and 8.9 at 5.8 eV.", "Light of 589 nm lies above the direct gap, so the index there is the real part of a complex one, which we haven't tested and which can change fast with the wavelength. The mean index rises by 0.6227 from 656 to 486 nm, for an Abbe number of 4.4, which doesn't count, since the crystal absorbs at or near those wavelengths.", "Sunlight (AM1.5G) offers 59.4 mA/cm² above the band gap of 0.72 eV, of which a film 500 nm thick on a mirror, with no reflection at its front, absorbs 31.8 by direct transitions. With only the radiative loss of a perfect absorber with that gap, a film's efficiency would be 12.6%. With so indirect a gap a real film also absorbs with a phonon's help, as silicon does, and could be far more efficient.", "Spin–orbit coupling, which is left out, narrows the least direct gap by 0.25 eV, and may move the onsets by as much. The absorption at 589 nm could then be much stronger. A solar cell's efficiency could be far from this one.", "The onsets share the error of HSE06's gap. In our tests on 27 semiconductors to which it gave under 1 eV, HSE06 missed the measured gap by 0.2 eV on average.", "The remaining notes are on the crystal's structure and ground state.", "The crystal lies 33 meV per atom above another structure of this formula, one from the Materials Project in space group Pnma.", "In r²SCAN+rVV10, a gap as narrow as this crystal's is often half the real one, or less."]}, "run_times": {"this_property": ["HSE06 single point with band energies (14 atoms, 40 k-points, bands at 2 k-points): 28 s on 32 vCPUs (AMD EPYC).", "r²SCAN+rVV10 single point with independent-particle optics (14 atoms, 80 k-points, 40-point k-mesh for the optics, 202 bands, k·p interpolation between the k-points): 2.7 min on 4 vCPUs (AMD EPYC).", "r²SCAN+rVV10 single point with independent-particle optics (14 atoms, 80 k-points, 1 k-point for the optics, 53 empty bands): 52 s on 4 vCPUs (AMD EPYC).", "Together these used 29 vCPU-minutes."]}}